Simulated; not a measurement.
{"formula": "BaNb8O14", "space_group": "Pbam", "property": "Bader charges", "method": {"name": "r²SCAN, with Bader's analysis of the density", "program": "our DFT code", "known_error": "In our tests on over 100 crystals, our DFT code's and VASP's mean charges of an element differed by 0.01 e in the median, and by about 0.3 e at most, in perchlorates, where our DFT code's match a calculation with all the electrons."}, "notes": ["Sites are numbered by element in the order of the structure's list, and are given only where an element's atoms differ by 0.05 e or more.", "A Bader charge is not an oxidation state: in a salt it's usually smaller, and in an alloy it also counts how the atoms share the space.", "Our own script averages the atoms' charges, and gives any maximum of the density on a bond between two like atoms of a non-metal or metalloid to those atoms."], "caution": "The crystal's structure or ground state is in some doubt; see the notes after the results.", "structure": {"cell": {"a": 9.378, "b": 10.283, "c": 5.956}, "sites": [["Ba", "2a", 0, 0, 0], ["Nb", "4g", 0.119, 0.3351, 0], ["Nb", "4h", 0.1184, 0.8367, 0.5], ["Nb", "8i", 0.1238, 0.5763, 0.2311], ["O", "2b", 0, 0, 0.5], ["O", "2d", 0, 0.5, 0.5], ["O", "4g", 0.2431, 0.1553, 0], ["O", "4h", 0.2305, 0.6788, 0.5], ["O", "8i", 0.0063, 0.7534, 0.2477], ["O", "8i", 0.2435, 0.9126, 0.2508]], "relaxed_in": "r²SCAN", "starting_structure": "a calculated one from the Materials Project"}, "values": {"mean_charges_e": {"Ba": 1.63, "Nb": 2.01, "O": -1.26}, "charges_of_unlike_sites_e": {"Nb1": 1.75, "Nb2": 2.81, "Nb3": 1.73, "O1": -1.25, "O2": -1.31, "O3": -1.27, "O4": -1.2, "O5": -1.26, "O6": -1.29}, "mean_basin_volumes_Å3": {"Ba": 21.7, "Nb": 11.2, "O": 12.6}}, "ground_state": {"method": "r²SCAN", "program": "our DFT code", "energy_above_hull_meV_per_atom": 0, "magnetic_order": "none"}, "notes_on_the_results": {"notes": ["The remaining notes are on the crystal's structure and ground state.", "In r²SCAN, a gap as narrow as this crystal's is often half the real one, or less."]}, "run_times": {"this_property": ["Our DFT code, r²SCAN single point with Bader charges (46 atoms, 72 k-points): 20 s on 16 vCPUs (AMD EPYC)."]}}